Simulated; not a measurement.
{"formula": "BaRh2Ge2", "space_group": "I4/mmm", "property": "Seebeck coefficient against doping and temperature", "of": {"carriers": "holes"}, "method": {"name": "Boltzmann equation at a constant relaxation time, on HSE06's bands with spin–orbit coupling, as our own script fitted them to its levels and r²SCAN's", "program": "The DFT code and BoltzTraP2 26.3.1", "known_error": "In our tests on five undoped semimetals at 300 K, it had the wrong sign in two, and missed the measured coefficients by 8 to 79 μV/K, while it gave another, Fe₂VAl, a false gap of about 1 eV. In later tests with the DFT code on ScAs and WSi₂, whose bands overlap by over 1 eV, it had the right signs, and missed their small coefficients by up to 7 μV/K. Our only test on a doped crystal whose bands overlap by over 0.1 eV in r²SCAN was Cu₃SbSe₄, which is really a semiconductor, and there it missed measured coefficients by up to 370 μV/K."}, "notes": ["Each mass is that of one parabolic band with as many holes and the same conductivity or Seebeck coefficient. Those are of the holes alone, and count the undoped crystal's own among them.", "The values without an axis are for grains of all orientations side by side.", "While one sign of carrier conducts, the coefficient depends on how the relaxation time changes with energy, and not on its length. The second set of values has scattering in proportion to the density of states, which in doped crystals missed measurements by more, nearly always falling short, and sometimes had the wrong sign. Among undoped semimetals it had the measured sign in CoSi, NbP, NbAs, TaAs and ScAs, but on r²SCAN's bands not in Fe₂VAl.", "Doping only moves the Fermi level in the static crystal's bands, which is crude at 10²¹ per cm³. Phonon drag and polarons are left out, and whether the crystal can be so doped or so heated isn't calculated."], "caution": "Some of these results are doubtful; see the notes after them.", "structure": {"cell": {"a": 4.186, "c": 12.213}, "sites": [["Ba", "2a", 0, 0, 0], ["Rh", "4d", 0, 0.5, 0.25], ["Ge", "4e", 0, 0, 0.3513]], "relaxed_in": "r²SCAN", "starting_structure": "a calculated one from the Materials Project"}, "values": {"net_doping_per_cm3": [1e+18, 1e+19, 1e+20, 1e+21], "seebeck_coefficient_microvolt_per_K": {"300 K": [1, 1, 1, 2], "600 K": [2, 2, 2, 3], "900 K": [1, 1, 2, 4]}, "seebeck_coefficient_with_scattering_by_density_of_states_microvolt_per_K": {"300 K": [-1, -1, -1, -3], "600 K": [1, 1, 0, -3], "900 K": [4, 4, 3, -2]}, "seebeck_coefficient_by_axis_microvolt_per_K": {"a": {"300 K": [-2, -2, -2, -1], "600 K": [-5, -5, -5, -2], "900 K": [-9, -9, -8, -3]}, "c": {"300 K": [4, 4, 4, 5], "600 K": [8, 8, 8, 8], "900 K": [10, 10, 11, 11]}}, "conductivity_over_relaxation_time_1e18_per_ohm_m_s": {"300 K": [230, 230, 230, 240], "600 K": [230, 230, 230, 240], "900 K": [230, 230, 230, 240]}, "conductivity_over_relaxation_time_by_axis_1e18_per_ohm_m_s": {"a": {"300 K": [160, 160, 160, 160], "600 K": [170, 170, 160, 160], "900 K": [170, 170, 170, 160]}, "c": {"300 K": [360, 360, 370, 390], "600 K": [360, 360, 370, 390], "900 K": [370, 370, 370, 390]}}, "undoped_seebeck_coefficient_microvolt_per_K": {"300 K": 1, "600 K": 2, "900 K": 1}, "undoped_seebeck_coefficient_with_scattering_by_density_of_states_microvolt_per_K": {"300 K": -1, "600 K": 1, "900 K": 4}, "undoped_seebeck_coefficient_by_axis_microvolt_per_K": {"a": {"300 K": -2, "600 K": -5, "900 K": -9}, "c": {"300 K": 4, "600 K": 8, "900 K": 10}}, "undoped_conductivity_over_relaxation_time_1e18_per_ohm_m_s": {"300 K": 230, "600 K": 230, "900 K": 230}, "undoped_conductivity_over_relaxation_time_by_axis_1e18_per_ohm_m_s": {"a": {"300 K": 160, "600 K": 170, "900 K": 170}, "c": {"300 K": 360, "600 K": 360, "900 K": 370}}, "undoped_carriers_of_each_sign_per_cm3": {"300 K": 2e+21, "600 K": 2e+21, "900 K": 2e+21}, "fermi_level_below_the_valence_band_top_eV": {"300 K": [0.94, 0.94, 0.96, 1.06], "600 K": [0.94, 0.94, 0.95, 1.06], "900 K": [0.94, 0.94, 0.95, 1.06]}, "conductivity_mass_in_electron_masses": {"300 K": [0.35, 0.35, 0.36, 0.4], "600 K": [0.36, 0.36, 0.36, 0.4], "900 K": [0.36, 0.36, 0.36, 0.4]}, "seebeck_mass_in_electron_masses": {"300 K": [0.28, 0.28, 0.29, 0.38], "600 K": [0.29, 0.29, 0.3, 0.37], "900 K": [0.31, 0.31, 0.32, 0.37]}, "highest_power_factor_over_relaxation_time_1e10_W_per_m_K2_s": {"300 K": 0.093, "600 K": 0.28, "900 K": 0.45}, "doping_at_that_power_factor_per_cm3": {"300 K": 1e+21, "600 K": 1e+21, "900 K": 1e+21}, "seebeck_coefficient_at_that_power_factor_microvolt_per_K": {"300 K": 2, "600 K": 3, "900 K": 4}, "overlap_of_these_bands_eV": 1.71}, "ground_state": {"method": "r²SCAN", "program": "dft", "energy_above_hull_meV_per_atom": 0, "magnetic_order": "none"}, "notes_on_the_results": {"notes": ["The bands are r²SCAN's, corrected by a fit to HSE06's own levels at 56 k-points. Near the edges the fit misses a point that is left out of it by about 13 meV, on average.", "The bands have an overlap of 1.71 eV, against an overlap of 1.55 eV in r²SCAN with spin–orbit coupling. A narrow gap or an overlap can change much with the method, and these results with it.", "Within 0.3 eV of their top, the valence bands have maxima at a point near k = (0.19, 0.01, 0.99) (4 valleys) and at a point near k = (0.18, 0.16, 1) (4 valleys, 0.05 eV lower). Here k is in the reciprocal axes of the conventional cell. Valleys with a barrier of under 15 meV between them count as one.", "BoltzTraP2 interpolated the bands from 792 k-points that symmetry leaves distinct, and misses further points in and around the overlap by about 5 meV.", "If the real crystal has a gap, even HSE06 may leave it too narrow or closed, since the structure was relaxed without one, which can move the bonds that set it.", "The undoped crystal's own electrons and holes change the coefficient by 10 μV/K or more up to 10²⁰ per cm³ at 300 K, up to 10²¹ at 600 K and up to 10²¹ at 900 K, and the second set's often at heavier doping and lower temperature too. Those values hang on the overlap, and on giving electrons and holes the same relaxation time.", "The undoped values hang on the overlap, and the coefficient above all on the assumption that electrons and holes have the same relaxation time. At 300 K the two sets disagree even in its sign, so the bands alone don't settle it.", "The highest power factor is sought among the dopings of 10¹⁷ to 10²¹ per cm³ that give the coefficient the carriers' own sign, and leave the Fermi level within 0.5 eV of the overlap. At 300, 600 and 900 K it is still rising at one of those limits. At 300, 600 and 900 K its coefficient is under 100 μV/K in size, so the carriers' own conduction of heat would leave a poor thermoelectric.", "The remaining notes are on the crystal's structure and ground state.", "Learned potentials relaxed some other structures of this formula and put them higher, and DFT didn't calculate them, so one may still be lower."]}, "run_times": {"this_property": ["r²SCAN+SOC single point with band energies, 10 runs (5 atoms, 512 k-points): from 8 s (bands at 12 k-points) to 19 s (bands at 125 k-points) on 16 vCPUs (AMD EPYC), summing to 2.6 min.", "Gaussian-process model of a hybrid's correction to the bands, 4 runs: 1 to 2 s each on 4 vCPUs (Intel Xeon), summing to 7 s.", "HSE06+SOC single point with band energies, 3 runs (5 atoms, 75 k-points, light settings): from 4.5 min (bands at 13 k-points) to 5.3 min (bands at 18 k-points) on 16 vCPUs (AMD EPYC), summing to 15 min.", "BoltzTraP2, band interpolation and Boltzmann transport (5 atoms, 9 bands, 792 irreducible k-points): 31 s on 4 vCPUs (Intel Xeon).", "BoltzTraP2, band interpolation and search for valleys (5 atoms, 9 bands, 792 irreducible k-points): 26 s on 4 vCPUs (Intel Xeon).", "Together these used 4.7 vCPU-hours."]}}